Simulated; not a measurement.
{"formula": "KSrCuF6", "space_group": "P312", "property": "relaxed structure and formation energy", "method": {"name": "r²SCAN", "program": "dft", "known_error": "On oxides and halides in our tests, it missed measured formation enthalpies by 0.07 eV per atom and volumes by 1% on average. Its competing phases and elements may have used any of our builds. Put on one zero, their energies agreed within 0.13 meV per atom in nine of ten, but about one magnetic run in fifty ended in another state."}, "notes": ["The hull is built from a list of measured and predicted phases of these elements, in the same method. Most of those were relaxed by a learned potential and then loosely by DFT, which in a few left the potential's cell as it was.", "In our tests the cohesive energies of 22 transition metals missed by 0.4 eV per atom on average, and a compound carries its elements' errors in proportion.", "The formation energy is relative to bcc K, fcc Sr (ferromagnetic in r²SCAN, unlike the real metal; the moments lower that metal by about 8 meV per Sr atom), fcc Cu and F₂ molecules.", "Our list of phases has no other structure of this formula, so none was compared.", "Its gap is called direct or indirect in the zone of the magnetic cell, which is twice as large as the crystal's primitive cell and folds its bands.", "r²SCAN can choose the wrong magnetic order, or give one to a crystal that really has none."], "caution": "Some of these results are doubtful; see the notes after them.", "structure": {"cell": {"a": 5.779, "c": 4.964}, "sites": [["K", "1a", 0, 0, 0], ["Sr", "1d", "1/3", "2/3", 0.5], ["Cu", "1e", "2/3", "1/3", 0], ["F", "6l", 0.4128, 0.0522, 0.777]], "relaxed_in": "r²SCAN", "before_relaxation": {"source": "a guess, made by putting other elements into a known structure and scaling its cell", "space_group": "P312", "cell": {"a": 5.554, "c": 5.577}, "sites": [["K", "1a", 0, 0, 0], ["Sr", "1d", "1/3", "2/3", 0.5], ["Cu", "1e", "2/3", "1/3", 0], ["F", "6l", 0.3498, 0.0443, 0.7898]]}}, "values": {"formation_energy_eV_per_atom": -2.795, "energy_above_hull_meV_per_atom": 86, "cohesive_energy_eV_per_atom": 4.11, "band_gap_eV": 2.31, "gap_is_direct": true, "least_direct_gap_eV": 2.31, "density_g_per_cm3": 3.52, "volume_Å3_per_atom": 15.95, "magnetic_order": "antiferromagnetic", "kind_of_order_is_decided_in_this_method": true, "net_moment_μB_per_formula_unit": 0.0, "dimensions_of_bonding": 3, "is_polar": false, "nearest_neighbours_Å": {"Cu–F": 1.91, "Sr–F": 2.46, "K–F": 2.51}, "neighbours": {"K": "6 F at 2.51 Å", "Sr": "6 F at 2.46 Å [SrF₆ octahedron, angles 77 to 103°]", "Cu": "6 F at 1.91 Å [CuF₆ octahedron, angles 85 to 96°]", "F": "1 Cu at 1.91 Å, 1 Sr at 2.46 Å and 1 K at 2.51 Å"}, "shortest_distances_of_other_pairs_Å": {"K–Cu": 3.34}, "lowest_mixture_of_other_formulas": [{"formula": "KCuF4", "space_group": "Cmcm", "share_of_atoms": 0.667, "formation_energy_eV_per_atom": -2.201, "structure_is_from": "our own calculations"}, {"formula": "SrF2", "space_group": "Fm-3m", "share_of_atoms": 0.333, "formation_energy_eV_per_atom": -4.24, "structure_is_from": "the Materials Project"}], "energy_above_that_mixture_meV_per_atom": 86}, "notes_on_the_results": {"notes": ["DFT reaches this structure both by itself and after a learned potential has taken the relaxation's first steps. No distortion of lower symmetry was looked for, except any that an order of spins or orbitals brings, so the crystal may be unstable against one.", "Through its 6 F, Sr shares corners with 6 Cu. Through its 6 F, Cu shares corners with 6 Sr. That count leaves out K.", "Without a U, the gap in r²SCAN of a compound with moments on an open d shell can be several times too narrow."]}, "run_times": {"relaxation_and_ground_state": ["The learned potential PET-MAD, first guess at the structure, which DFT may not use (9 atoms): 15 s on 4 vCPUs (AMD EPYC).", "r²SCAN single point, 12 runs: from 6 s (9 atoms, 80 k-points, light settings) to 25 s (18 atoms, 48 k-points, spin-polarised, light settings) on 4 vCPUs (Intel Xeon), summing to 3.1 min.", "r²SCAN single point, 3 runs (18 atoms, spin-polarised): from 21 s (108 k-points, light settings) to 24 s (196 k-points) on 16 vCPUs (Intel Xeon), summing to 67 s.", "r²SCAN relaxation, 3 runs (9 atoms, spin-polarised): from 16 s (4×4×4 k-mesh, 2 steps) to 28 s (4×4×4 k-mesh, 6 steps) on 4 vCPUs (Intel Xeon), summing to 71 s.", "r²SCAN single point with band energies, 2 runs (18 atoms, 196 k-points, spin-polarised): 26 s (bands at 25 k-points) and 31 s (bands at 52 k-points) on 16 vCPUs (Intel Xeon).", "Together these used 51 vCPU-minutes."]}}